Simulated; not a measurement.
{"material": "amorphous SiO₂/largely crystalline HfO₂ with an oxide layer of 50% Eu and 50% Rb", "family": "dipole layers between amorphous silica and largely crystalline hafnia", "design": {"dopant": "Eu", "codopant": "Rb", "share": 50}, "added_cations_1e14_per_cm2": {"Eu": 3.63, "Rb": 3.63}, "method": "Learned potentials made this structure. NEP89 quenched the two films, and PET-MAD relaxed them, and then, with every mass set to 25 u, melted the middle of the stack at 5000 K, held it at 3200 K for 4.5 ps, cooled it to 1400 K in 9 ps and then to 100 K, and relaxed it. r²SCAN in VASP at 420 eV (PAW, Γ point, dipole correction) then relaxed it for up to 12 steps, towards 0.12 eV/Å. Atoms tagged 0 stayed where the potentials put them, and those tagged 2 moved as one body. A threshold shift is the vacuum step of a blank, which is the same stack with a layer of HfO₂, less this stack's. The learned potential is poor for open 4f shells, so it melted Y in place of Eu, and only the DFT relaxation tells the two apart. There Eu is trivalent, with its 4f electrons held in the core, so their levels are left out of the gap. Our DFT code has no PAW file of Eu, Gd or Yb with 4f in the core, so VASP calculated these cells. The undoped ones are our DFT code's.", "check_against_measurements": "This method missed its check: for six elements, differences between mean shifts were 0.32 V off, where 0.25 was allowed and predicting no change gives 0.44. That supports a large change's direction, and not its size. The other quantities are unchecked. No measured shift was compared for Eu. No measured shift was compared for Rb.", "limits": "There is no silicon channel, gate metal or fixed charge, and the layer was put at the interface by hand. The potentials have no explicit long-range electrostatics. PET-MAD's energies favour large dipoles more than r²SCAN's do, so it probably exaggerates differences between layers. The slab's free faces can set its gap. The melt's height is fixed by an assumed volume for each oxide, which the added thickness mostly repeats.", "note": "This is one small glass. Its step scatters from glass to glass by 0.6 to 1.2 V, depending on the layer, so only the mean of many is a prediction. A state's shares are of its weight inside VASP's PAW spheres, and another division would give other shares.", "zero_of_the_shifts": "The blank only adds HfO₂ to HfO₂, which should shift nothing, yet its vacuum step lies 0.26 ± 0.05 V from that of the stack with no layer, for an unknown cause. So the zero of these shifts is unsure by about that much, and those from the blank were mostly more negative than the measured ones.", "threshold_shift_of_all_cells_V": {"mean": -1.35, "standard_error": 0.097, "cells": 124, "mean_from_the_stack_with_no_layer": -1.085}, "r2SCAN": {"vacuum_step_hafnia_less_silica_eV": -0.364, "slab_gap_eV": 4.011, "highest_filled_state_shares": {"Si": 0.01, "O": 0.96, "Hf": 0.0, "Rb": 0.02, "Eu": 0.01}, "lowest_empty_state_shares": {"Si": 0.0, "O": 0.17, "Hf": 0.63, "Rb": 0.0, "Eu": 0.2}, "threshold_shift_V": -1.469, "largest_force_left_eV_per_angstrom": 0.101, "dopants": {"Eu": {"effective_coordination_number": 5.15, "oxygen_bond_angstrom": 2.321, "share_of_its_oxygens_on_Si": 0.38, "share_of_its_oxygens_on_Hf": 0.67}, "Rb": {"effective_coordination_number": 6.29, "oxygen_bond_angstrom": 3.004, "share_of_its_oxygens_on_Si": 0.75, "share_of_its_oxygens_on_Hf": 0.33}}, "Si_O_Si_bridges": 41, "oxygens_on_one_Si": 14, "O_O_bonds": 0}, "structure_from_the_learned_potentials": {"cell_angstrom": [10.5, 10.5, 30.0], "elements": "Si O O O O Si O Si O O O O O O O O Si O O O O Si Si O Si Si Si Si O O O O O O O O O Si O O O Si Si O O O Si O Si Si Si Si O O Si O O O O O O O Si Si O O Si Si O Si O O Hf O O O Hf O O Hf O Hf Hf Hf O O O Hf Hf Hf O O O O O O O O O O O Hf O Hf Hf O O O Hf Hf O Hf O Hf O O O O O Hf Hf O O O O O Hf O O O O Hf Hf O Hf O O O O O O O Hf Hf Rb O Eu O O O Eu O Rb Eu Rb O Eu O O Rb", "tags": "1111100110011010000000000111011101111111110010011001101101101011000000012121111111212112121212121221222211211111112122222122211122122111222212221111111111111111", "positions_angstrom": [[2.688, 9.786, 11.241], [8.681, 6.144, 10.911], [10.149, 0.293, 13.388], [4.002, 0.037, 10.567], [6.629, 10.353, 13.131], [8.188, 0.898, 7.058], [1.486, 5.811, 5.409], [7.116, 1.302, 12.598], [2.61, 8.202, 10.843], [5.612, 6.841, 7.406], [10.018, 4.666, 8.669], [7.927, 1.232, 11.152], [8.616, 7.816, 12.982], [2.063, 1.444, 8.029], [8.818, 8.891, 10.557], [3.98, 1.221, 6.081], [5.26, 0.381, 6.651], [0.76, 6.857, 7.725], [5.217, 0.581, 8.252], [10.128, 4.132, 6.162], [8.543, 2.496, 7.385], [6.962, 6.324, 8.204], [1.515, 7.2, 6.318], [6.756, 0.891, 6.246], [4.861, 9.972, 9.36], [1.723, 6.896, 11.181], [9.171, 2.204, 10.654], [9.845, 1.878, 13.48], [9.312, 0.175, 6.084], [6.756, 4.703, 11.944], [8.168, 1.899, 13.684], [4.603, 7.144, 13.278], [3.102, 7.544, 6.532], [2.978, 9.945, 12.804], [9.58, 0.045, 16.083], [5.831, 2.348, 12.554], [6.264, 9.426, 9.977], [3.589, 5.904, 13.453], [1.538, 0.066, 10.352], [10.203, 1.61, 9.488], [6.569, 5.463, 9.516], [6.545, 4.768, 15.923], [1.259, 4.335, 6.123], [4.125, 8.691, 8.667], [1.644, 5.785, 9.96], [7.865, 5.227, 7.339], [2.407, 1.551, 6.399], [9.16, 10.026, 18.478], [8.714, 0.56, 17.303], [0.943, 5.465, 8.546], [9.067, 4.085, 7.418], [7.748, 9.156, 9.379], [5.767, 6.172, 16.227], [0.387, 9.993, 7.948], [9.149, 7.602, 11.514], [0.082, 2.784, 14.532], [1.448, 0.438, 5.703], [10.07, 2.567, 11.945], [6.42, 4.241, 14.409], [7.754, 7.709, 8.637], [8.349, 3.552, 10.177], [8.077, 10.421, 8.403], [7.637, 4.944, 10.641], [5.812, 3.933, 12.986], [0.643, 8.482, 5.766], [5.111, 9.277, 6.327], [0.287, 9.986, 6.325], [4.492, 8.036, 7.21], [2.027, 2.975, 5.665], [0.948, 0.635, 8.95], [1.867, 4.512, 7.626], [4.28, 4.473, 12.91], [8.439, 9.68, 23.052], [7.029, 1.062, 19.754], [4.558, 9.673, 24.538], [5.967, 8.066, 18.202], [2.126, 10.113, 19.303], [3.247, 6.262, 20.929], [6.041, 3.514, 16.807], [1.91, 6.564, 19.236], [7.066, 0.72, 17.058], [5.204, 0.534, 20.512], [0.604, 0.919, 24.149], [6.944, 2.595, 18.3], [7.324, 0.931, 22.769], [0.703, 1.062, 19.904], [3.028, 2.869, 20.969], [5.856, 0.926, 24.163], [9.557, 7.685, 20.382], [3.196, 6.164, 23.058], [3.364, 9.869, 20.941], [1.749, 9.666, 24.577], [8.945, 7.433, 18.439], [4.558, 6.168, 24.54], [5.936, 9.284, 20.659], [1.75, 6.164, 24.577], [8.97, 1.979, 18.085], [7.003, 6.18, 24.591], [1.753, 2.665, 24.576], [6.866, 8.853, 15.803], [4.608, 4.424, 22.575], [0.606, 7.917, 24.154], [4.604, 0.921, 22.577], [0.605, 4.417, 24.152], [3.974, 4.471, 20.054], [5.654, 3.247, 19.847], [4.561, 2.676, 24.532], [7.889, 4.29, 18.747], [7.24, 4.602, 20.514], [10.488, 8.621, 17.384], [3.803, 5.706, 18.425], [9.19, 0.86, 20.191], [0.343, 6.081, 20.413], [4.827, 7.714, 20.212], [9.851, 0.931, 22.565], [5.706, 5.871, 20.327], [9.856, 7.925, 22.57], [4.608, 7.916, 22.58], [9.808, 9.68, 24.523], [5.855, 4.426, 24.165], [8.441, 6.18, 23.058], [4.212, 9.19, 15.898], [7.326, 7.928, 22.772], [7.004, 2.678, 24.585], [7.001, 9.678, 24.582], [1.925, 4.45, 19.254], [7.605, 7.238, 16.858], [1.527, 9.924, 17.428], [2.077, 0.916, 22.761], [9.81, 6.174, 24.531], [8.301, 6.21, 20.996], [8.439, 2.681, 23.054], [3.194, 9.667, 23.06], [4.369, 0.348, 18.641], [5.562, 9.737, 17.246], [1.312, 7.015, 17.351], [9.853, 4.428, 22.569], [2.082, 7.915, 22.768], [7.326, 4.433, 22.774], [2.078, 4.416, 22.763], [0.772, 8.545, 19.562], [9.812, 2.676, 24.525], [5.857, 7.924, 24.167], [3.194, 2.668, 23.054], [1.885, 0.782, 15.103], [2.318, 6.037, 12.402], [4.846, 9.149, 13.769], [8.812, 9.566, 20.985], [9.327, 7.902, 15.888], [8.746, 2.813, 20.931], [3.712, 6.942, 16.662], [3.01, 5.834, 14.939], [10.141, 5.529, 13.985], [8.615, 9.511, 14.325], [10.496, 4.099, 16.979], [0.267, 7.433, 11.556], [0.762, 3.656, 20.79], [3.306, 8.201, 18.935], [8.056, 5.361, 16.15], [3.153, 3.109, 10.599]]}, "structure_after_r2SCAN": {"cell_angstrom": [10.5, 10.5, 30.0], "elements": "Si O O O O Si O Si O O O O O O O O Si O O O O Si Si O Si Si Si Si O O O O O O O O O Si O O O Si Si O O O Si O Si Si Si Si O O Si O O O O O O O Si Si O O Si Si O Si O O Hf O O O Hf O O Hf O Hf Hf Hf O O O Hf Hf Hf O O O O O O O O O O O Hf O Hf Hf O O O Hf Hf O Hf O Hf O O O O O Hf Hf O O O O O Hf O O O O Hf Hf O Hf O O O O O O O Hf Hf Rb O Eu O O O Eu O Rb Eu Rb O Eu O O Rb", "tags": "1111100110011010000000000111011101111111110010011001101101101011000000012121111111212112121212121221222211211111112122222122211122122111222212221111111111111111", "positions_angstrom": [[2.673, 9.784, 11.25], [8.729, 6.134, 10.897], [10.096, 0.306, 13.421], [4.002, -0.004, 10.587], [6.665, 10.424, 13.222], [8.188, 0.898, 7.058], [1.486, 5.811, 5.409], [7.133, 1.358, 12.626], [2.607, 8.198, 10.858], [5.612, 6.841, 7.406], [10.018, 4.666, 8.669], [7.927, 1.23, 11.172], [8.602, 7.766, 13.002], [2.063, 1.444, 8.029], [8.816, 8.873, 10.572], [3.98, 1.221, 6.081], [5.26, 0.381, 6.651], [0.76, 6.857, 7.725], [5.217, 0.581, 8.252], [10.128, 4.132, 6.162], [8.543, 2.496, 7.385], [6.962, 6.324, 8.204], [1.515, 7.2, 6.318], [6.756, 0.891, 6.246], [4.861, 9.972, 9.36], [1.715, 6.896, 11.198], [9.163, 2.19, 10.644], [9.865, 1.903, 13.47], [9.312, 0.175, 6.084], [6.816, 4.738, 12.007], [8.2, 2.057, 13.643], [4.584, 7.19, 13.289], [3.102, 7.544, 6.532], [2.905, 9.996, 12.82], [9.52, 0.102, 16.13], [5.831, 2.377, 12.566], [6.267, 9.424, 9.978], [3.591, 5.939, 13.477], [1.528, 0.068, 10.357], [10.189, 1.605, 9.47], [6.599, 5.478, 9.536], [6.532, 4.634, 16.005], [1.259, 4.335, 6.123], [4.125, 8.691, 8.667], [1.601, 5.798, 9.978], [7.865, 5.227, 7.339], [2.407, 1.551, 6.399], [9.067, 9.845, 18.526], [8.653, 0.442, 17.398], [0.943, 5.465, 8.546], [9.067, 4.085, 7.418], [7.753, 9.154, 9.386], [5.724, 6.01, 16.349], [0.387, 9.993, 7.948], [9.156, 7.585, 11.533], [0.202, 2.808, 14.458], [1.448, 0.438, 5.703], [10.117, 2.529, 11.908], [6.384, 4.183, 14.473], [7.754, 7.709, 8.637], [8.352, 3.552, 10.197], [8.077, 10.421, 8.403], [7.654, 4.954, 10.667], [5.834, 3.958, 13.008], [0.643, 8.482, 5.766], [5.111, 9.277, 6.327], [0.287, 9.986, 6.325], [4.492, 8.036, 7.21], [2.027, 2.975, 5.665], [0.948, 0.635, 8.95], [1.867, 4.512, 7.626], [4.314, 4.531, 12.937], [8.369, 9.434, 23.16], [6.909, 0.824, 19.831], [4.488, 9.428, 24.646], [5.838, 7.917, 18.238], [2.034, 9.869, 19.44], [3.145, 6.031, 21.053], [6.071, 3.346, 16.865], [1.817, 6.317, 19.362], [6.999, 0.599, 17.155], [5.116, 0.293, 20.628], [0.534, 0.673, 24.256], [6.863, 2.432, 18.421], [7.254, 0.686, 22.876], [0.587, 0.826, 20.019], [2.991, 2.617, 21.076], [5.786, 0.68, 24.27], [9.463, 7.439, 20.505], [3.126, 5.919, 23.165], [3.281, 9.627, 21.062], [1.679, 9.421, 24.684], [8.826, 7.258, 18.556], [4.488, 5.922, 24.647], [5.836, 9.044, 20.761], [1.681, 5.918, 24.684], [8.881, 1.818, 18.26], [6.934, 5.934, 24.698], [1.684, 2.419, 24.683], [6.78, 8.745, 15.885], [4.538, 4.178, 22.682], [0.536, 7.671, 24.261], [4.534, 0.676, 22.684], [0.536, 4.171, 24.26], [3.896, 4.26, 20.166], [5.576, 3.06, 19.936], [4.491, 2.43, 24.639], [7.804, 4.106, 18.895], [7.134, 4.391, 20.656], [10.418, 8.379, 17.558], [3.727, 5.514, 18.558], [9.056, 0.614, 20.293], [0.237, 5.859, 20.491], [4.703, 7.492, 20.377], [9.781, 0.685, 22.673], [5.6, 5.664, 20.471], [9.786, 7.679, 22.677], [4.539, 7.67, 22.688], [9.739, 9.434, 24.631], [5.785, 4.181, 24.272], [8.372, 5.934, 23.165], [4.14, 9.181, 16.009], [7.256, 7.682, 22.88], [6.934, 2.432, 24.692], [6.931, 9.432, 24.689], [1.877, 4.224, 19.37], [7.514, 7.129, 16.954], [1.44, 9.685, 17.571], [2.008, 0.671, 22.868], [9.74, 5.929, 24.638], [8.206, 5.983, 21.116], [8.37, 2.435, 23.161], [3.124, 9.422, 23.167], [4.273, 0.125, 18.772], [5.509, 9.628, 17.352], [1.196, 6.776, 17.486], [9.783, 4.182, 22.676], [2.012, 7.669, 22.875], [7.256, 4.188, 22.881], [2.008, 4.17, 22.87], [0.658, 8.332, 19.68], [9.742, 2.43, 24.633], [5.787, 7.678, 24.274], [3.124, 2.422, 23.162], [1.766, 0.659, 15.304], [2.319, 6.029, 12.414], [4.811, 9.215, 13.855], [8.722, 9.326, 21.082], [9.252, 7.832, 16.023], [8.6, 2.548, 21.051], [3.667, 6.858, 16.809], [2.981, 5.84, 14.949], [10.254, 5.643, 14.19], [8.573, 9.464, 14.4], [10.365, 3.926, 17.096], [0.276, 7.454, 11.612], [0.693, 3.304, 20.888], [3.18, 7.973, 19.098], [8.026, 5.263, 16.249], [2.408, 2.95, 11.582]]}, "run_times": ["melt and quench of 2 cells with the learned potential PET-MAD, 64 runs (160 atoms): 1,997 to 6,272 s each on 4 vCPUs (AMD EPYC, Intel Xeon).", "r²SCAN relaxation in VASP, 124 runs (160 atoms): 859 to 5,820 s each on 16 vCPUs (AMD EPYC, Intel Xeon).", "HSE06 single point in VASP, 4 runs (160 atoms): 1,174 to 1,704 s each on 16 vCPUs (AMD EPYC).", "r²SCAN relaxation in VASP, with no result as it passed its time limit: 24,004 s on 16 vCPUs (AMD EPYC)."]}